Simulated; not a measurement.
{"formula": "HgZnSe2", "space_group": "Cm", "property": "lattice thermal conductivity", "of": {"temperature_K": 600}, "method": {"name": "the phonons' Boltzmann equation with three-phonon, four-phonon and isotope scattering, and wave-like tunnelling between branches, on forces from r²SCAN+rVV10", "program": "The DFT code, phono3py 4.13 and FourPhonon 1.3, with our own scripts for the force constants", "known_error": "In our tests near 300 K, some in PBEsol, crystals that were too anharmonic for this method or had imaginary modes came out at 0.3 to 4 times the measured value."}, "notes": ["Hg and Zn are ordered here on sites with like surroundings, over which a real sample may mix them at random. The conductivity is the ordered model's. Scattering by disorder is left out, so the disordered alloy's may be several times lower, above all where it mixes unlike masses.", "An element's sites are numbered in the order in which the structure lists them.", "Wavevectors q are in the reciprocal axes of the conventional cell.", "The values leave out spin–orbit coupling."], "caution": "Some of these results are doubtful; see the notes after them.", "structure": {"cell": {"a": 13.765, "b": 4.132, "c": 7.256, "beta": 99.46}, "sites": [["Hg", "2a", 0, 0, 0], ["Hg", "2a", 0.2434, 0, 0.7274], ["Zn", "2a", 0.4919, 0, 0.4795], ["Zn", "2a", 0.7481, 0, 0.2386], ["Se", "2a", 0.1958, 0, 0.0671], ["Se", "2a", 0.4384, 0, 0.7828], ["Se", "2a", 0.6714, 0, 0.5196], ["Se", "2a", 0.9282, 0, 0.3168]], "relaxed_in": "r²SCAN+rVV10", "starting_structure": "a calculated one from the Alexandria database"}, "values": {"conductivity_W_per_m_K": null}, "ground_state": {"method": "r²SCAN+rVV10", "program": "dft", "energy_above_hull_meV_per_atom": 23, "magnetic_order": "none"}, "notes_on_the_results": {"notes": ["The conductivity isn't settled, since in displacements as large as thermal motion's at 600 K the cubic forces are 35.4% of the harmonic ones, and we trust force constants of the lattice at rest only up to 30%. The fitted force constants give no imaginary phonon.", "Its phonons' widths are on average 15.0% of their frequencies, counting none as over 100%, where we trust this perturbation theory only up to 8%. Without four-phonon scattering, whose calculated rates are unsure once they are so high, the mean width would be 7.7%. The solution itself came to 0.46 W/(m K), as a mean over directions. That and the figures below may be far off, and count as no values. In our tests, crystals that were too anharmonic mostly came out at 0.4 to 0.9 times their measured conductivities, but CuI at 4 times. The force constants were fitted to the forces in 178 randomly displaced supercells, with Born charges found by perturbation theory with r²SCAN.", "By direction, the solution came to 0.40 W/(m K) along a, 0.62 along b and 0.38 along c, and its principal values are 0.36, 0.41 and 0.62. The lowest lies 26° from the normal to a and b.", "The heat capacity is 1.61 MJ/(m³ K). In displacements as large as classical thermal motion's, the cubic forces are 35% of the harmonic ones. The strongest bonds set that figure, which says little of a loosely held atom. Over all the modes, most of which carry little heat, the phonons' widths are on average 15.0% of their frequencies, and would be 7.7% without four-phonon scattering. Four-phonon collisions make 45% of the scattering of those that carry the heat.", "Half of the heat is carried by phonons below 51 cm⁻¹, and nine tenths below 99, in a spectrum that reaches 232. Half is carried by free paths of over 3.3 nm, in modes that hold 1.3% of the heat capacity. Half is carried by phonons that are faster than 1.6 km/s, and half by those that live longer than 1.6 ps. These medians follow whichever modes still carry the heat, so more scattering can raise them.", "By frequency, in steps of 20 cm⁻¹ from zero, the shares of the heat are 33, 12, 13, 19, 15, 5 and 1%, with 4% above 140. By branch, counted from the lowest at each wavevector, the first 6 carry 18, 13, 2, 8, 3 and 4%, and the other 18 together 52%.", "These are the 8 modes with the largest shares of the heat on this mesh of 1,350 wavevectors, each with its number of equivalent wavevectors, its frequency, speed and lifetime, and their joint share: branch 2 at q = (0, 1/15, 1/9), ×4, 12 cm⁻¹, 2.3 km/s, 21 ps, 3.7%; branch 1 at q = (1/5, 1/15, 0), ×4, 10 cm⁻¹, 1.6 km/s, 32 ps, 2.8%; branch 1 at q = (0, 0, 1/9), ×2, 8 cm⁻¹, 1.7 km/s, 52 ps, 2.8%; branch 2 at q = (0, 1/15, 0), ×2, 11 cm⁻¹, 2.0 km/s, 32 ps, 2.6%; branch 1 at q = (1/5, 0, 0), ×2, 7 cm⁻¹, 1.5 km/s, 64 ps, 2.5%; branch 4 at q = (0, 0, 1/9), ×2, 18 cm⁻¹, 3.5 km/s, 9.8 ps, 2.3%; branch 1 at q = (0, 1/15, 0), ×2, 6 cm⁻¹, 1.2 km/s, 66 ps, 1.9%; branch 1 at q = (0, 1/15, 1/9), ×4, 9 cm⁻¹, 1.3 km/s, 31 ps, 1.7%. The modes nearest Γ also stand for the longer waves that the mesh misses, so their shares, and those of the lowest frequencies, depend on the mesh. The four-phonon rates are sampled at random, so the lifetime and share of a mode that is scattered mostly that way can be far off.", "It would be 88% higher without four-phonon scattering, the same with one isotope of each element, and 1% lower by relaxation times, which treat every collision as resisting the flow. Tunnelling between modes gives 37% of it, or 0.17 W/(m K), which is left out of the shares of the heat above. Our own correction for the longest sound waves, which phono3py's mesh samples poorly, gives 7% of the conductivity. In grains of 100 nm, whose walls scatter every phonon, it is 0.43 W/(m K), or 93% as much. That includes 0.17 W/(m K) of tunnelling, which was calculated again with the walls' scattering added to the modes' widths. Of the heat in those grains, tunnelling aside, half is carried below 58 cm⁻¹ and nine tenths below 102, and the lowest three branches carry 27%. With tunnelling, the conductivity within such a grain is 0.37 W/(m K) along a, 0.58 along b and 0.34 along c. Tunnelling isn't calculated again for the mean values without four-phonon scattering and with one isotope of each element, but is held at 0.17 W/(m K).", "By the fitted force constants, the lowest optical mode at Γ is 16 cm⁻¹, moving the atoms mostly along b, with 83% of its kinetic energy on Hg (46% on Hg1 and 38% on Hg2) and 16% on Se; and the lowest mode of the waves that double the cell, at the zone-boundary point q = (1, 0, 0), is 15 cm⁻¹, moving the atoms mostly along b, with 83% of its kinetic energy on Hg (46% on Hg1 and 38% on Hg2) and 17% on Se. Under 40 cm⁻¹ the fit can be off by tens of cm⁻¹, and can hide a weak instability. A mode can be low because its atoms are heavy, so these shares needn't show which atom is held most loosely.", "At 600 K its phonons are strongly damped. Heat then also shifts their frequencies, which is left out, and can change the value by a third or more.", "A separate calculation of its harmonic spectrum, by frozen waves, found no imaginary mode at its own wavevectors.", "The remaining notes are on the crystal's structure and ground state.", "Another structure of this formula, one from Alexandria in space group I-42d, lies 6 meV per atom below the crystal.", "In r²SCAN+rVV10, a gap as narrow as this crystal's is often half the real one, or less."]}, "run_times": {"this_property": ["Drawing of randomly displaced supercells: 2 s on 4 vCPUs (AMD EPYC).", "r²SCAN+rVV10 single point, 182 runs: from 14 s (40 atoms, 18 k-points) to 82 s (40 atoms, 32 k-points) on 16 vCPUs, summing to 84 min.", "r²SCAN DFPT permittivity and Born charges with their ground state (8 atoms, 200 k-points, further k-points of its own for the field's response): 1.8 min on 16 vCPUs (AMD EPYC).", "phono3py and FourPhonon, phonon Boltzmann transport with three-phonon scattering and randomly sampled four-phonon processes, after a fit of force constants to given forces (8 atoms, 1,350 three-phonon q-points): 4.0 min on 16 vCPUs (Intel Xeon).", "Together these used 24 vCPU-hours."]}}